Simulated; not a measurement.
{"material": "amorphous SiO₂/largely crystalline HfO₂ with an oxide layer of 75% V and 25% Nb", "family": "dipole layers between amorphous silica and largely crystalline hafnia", "design": {"dopant": "V", "codopant": "Nb", "share": 25}, "added_cations_1e14_per_cm2": {"Nb": 1.81, "V": 5.44}, "method": "Learned potentials made this structure. NEP89 quenched the two films, and PET-MAD relaxed them, and then, with every mass set to 25 u, melted the middle of the stack at 5000 K, held it at 3200 K for 4.5 ps, cooled it to 1400 K in 9 ps and then to 100 K, and relaxed it. r²SCAN at 500 eV (PAW, Γ point, dipole correction) then relaxed it for up to 12 steps, towards 0.12 eV/Å. Atoms tagged 0 stayed where the potentials put them, and those tagged 2 moved as one body. The undoped stacks' and crystalline oxides' values were calculated beforehand in the DFT code, with the same PAW files. A threshold shift is the vacuum step of a blank, which is the same stack with a layer of HfO₂, less this stack's.", "check_against_measurements": "This method missed its check: for six elements, differences between mean shifts were 0.32 V off, where 0.25 was allowed and predicting no change gives 0.44. That supports a large change's direction, and not its size. The other quantities are unchecked. No measured shift was compared for Nb. No measured shift was compared for V.", "limits": "There is no silicon channel, gate metal or fixed charge, and the layer was put at the interface by hand. The potentials have no explicit long-range electrostatics. PET-MAD's energies favour large dipoles more than r²SCAN's do, so it probably exaggerates differences between layers. The slab's free faces can set its gap. The melt's height is fixed by an assumed volume for each oxide, which the added thickness mostly repeats.", "note": "This is one small glass. Its step scatters from glass to glass by 0.6 to 1.2 V, depending on the layer, so only the mean of many is a prediction. A state's shares are as the DFT code divides it among the atoms, and another division would give other shares.", "zero_of_the_shifts": "The blank only adds HfO₂ to HfO₂, which should shift nothing, yet its vacuum step lies 0.26 ± 0.05 V from that of the stack with no layer, for an unknown cause. So the zero of these shifts is unsure by about that much, and those from the blank were mostly more negative than the measured ones.", "threshold_shift_of_all_cells_V": {"mean": -0.271, "standard_error": 0.072, "cells": 125, "mean_from_the_stack_with_no_layer": -0.012}, "r2SCAN": {"vacuum_step_hafnia_less_silica_eV": -1.206, "slab_gap_eV": 1.905, "highest_filled_state_shares": {"Si": 0.0, "O": 0.94, "Hf": 0.05, "Nb": 0.01, "V": 0.0}, "lowest_empty_state_shares": {"Si": 0.01, "O": 0.26, "Hf": 0.0, "Nb": 0.0, "V": 0.73}, "threshold_shift_V": -0.572, "largest_force_left_eV_per_angstrom": 0.101, "dopants": {"Nb": {"effective_coordination_number": 4.51, "oxygen_bond_angstrom": 1.917, "share_of_its_oxygens_on_Si": 0.36, "share_of_its_oxygens_on_Hf": 0.45}, "V": {"effective_coordination_number": 3.85, "oxygen_bond_angstrom": 1.714, "share_of_its_oxygens_on_Si": 0.3, "share_of_its_oxygens_on_Hf": 0.48}}, "Si_O_Si_bridges": 43, "oxygens_on_one_Si": 10, "O_O_bonds": 0}, "structure_from_the_learned_potentials": {"cell_angstrom": [10.5, 10.5, 30.0], "elements": "Si O O Si O O O O O O O O O O Si O O O O Si O Si O Si O O O Si O O Si O Si Si O O O O O Si O O Si Si Si Si Si O O O O O O Si Si O O O Si Si Si Si O O O O O O Si Si O O O O O Hf O O Hf Hf O O O Hf Hf O Hf O Hf O O Hf O O O O O O O O O O Hf Hf O Hf O Hf Hf Hf O O Hf O O O O O O O O Hf O O O O O O Hf O O Hf O Hf Hf O Hf O Hf Hf Hf O O O O O Nb O V O V O O O V O O O Nb O O O O O V O O V O O O V", "tags": "0110000011001011011111110101001001100110111010111110011011000011000001101222211212122212221112222212212111211111211122111211212112221111222121221111111111111111111111111111", "positions_angstrom": [[5.218, 5.362, 8.017], [9.632, 6.269, 10.136], [8.44, 3.902, 9.388], [4.324, 3.213, 6.128], [1.137, 1.319, 5.943], [6.629, 0.207, 6.146], [0.399, 10.289, 8.098], [4.559, 6.758, 7.458], [0.593, 4.358, 9.549], [3.485, 0.174, 10.475], [2.836, 3.386, 5.486], [2.194, 7.564, 6.674], [0.92, 8.216, 9.903], [7.838, 1.337, 8.263], [1.054, 2.834, 9.274], [9.875, 8.009, 12.036], [4.456, 1.588, 6.256], [9.13, 9.368, 9.9], [5.905, 6.553, 11.793], [1.129, 3.876, 14.541], [5.396, 5.585, 9.551], [4.38, 9.815, 9.456], [4.98, 8.647, 12.92], [6.928, 2.884, 11.996], [0.028, 6.51, 5.525], [1.279, 2.289, 14.479], [10.154, 7.907, 7.679], [0.23, 7.179, 10.954], [5.563, 3.87, 5.252], [4.366, 4.037, 7.55], [2.637, 1.21, 11.388], [4.326, 9.26, 6.305], [7.028, 4.199, 5.953], [9.644, 4.977, 9.154], [9.255, 0.02, 12.41], [3.38, 8.829, 8.67], [7.637, 2.713, 6.162], [5.367, 8.846, 10.314], [6.23, 1.798, 12.998], [1.472, 2.885, 6.222], [3.655, 5.165, 11.465], [7.403, 8.769, 11.875], [5.945, 8.183, 11.66], [0.607, 7.782, 6.355], [2.515, 5.62, 12.484], [0.201, 0.11, 6.476], [8.91, 9.223, 11.541], [5.772, 3.756, 11.266], [1.37, 0.642, 12.21], [7.575, 4.091, 12.899], [3.08, 8.89, 14.918], [1.792, 2.91, 7.814], [9.182, 0.542, 6.165], [5.217, 5.249, 11.091], [8.528, 2.262, 9.459], [9.522, 5.233, 7.575], [7.756, 2.017, 10.883], [2.127, 2.37, 10.375], [10.381, 8.952, 8.911], [7.81, 1.194, 6.661], [5.103, 0.162, 6.698], [3.623, 8.076, 7.244], [10.148, 1.978, 9.412], [1.7, 4.418, 13.124], [5.194, 0.178, 8.305], [0.514, 9.245, 5.641], [6.644, 5.122, 7.248], [0.252, 3.848, 5.749], [9.777, 5.136, 5.988], [4.763, 1.813, 13.668], [3.678, 1.739, 12.501], [8.309, 4.967, 5.266], [0.349, 7.095, 20.699], [5.443, 8.479, 22.924], [5.444, 5.76, 22.739], [1.946, 7.015, 24.321], [1.945, 5.761, 22.739], [9.443, 5.1, 19.196], [8.942, 6.281, 20.683], [5.441, 1.759, 24.313], [7.014, 7.167, 20.412], [3.691, 0.466, 24.677], [3.688, 10.104, 20.975], [7.192, 9.597, 23.21], [0.193, 4.352, 23.227], [1.94, 3.234, 22.931], [6.11, 6.212, 17.313], [7.19, 2.906, 24.747], [8.94, 1.759, 24.315], [8.943, 3.238, 22.934], [4.094, 9.599, 17.31], [3.642, 3.423, 19.207], [5.255, 2.096, 19.473], [7.192, 8.161, 24.743], [1.936, 0.511, 22.726], [8.947, 5.766, 22.745], [8.94, 0.512, 22.726], [1.945, 8.481, 22.923], [2.186, 7.162, 18.886], [0.19, 2.906, 24.748], [5.441, 0.508, 22.725], [5.362, 7.448, 15.405], [3.693, 4.349, 23.22], [1.679, 0.476, 20.632], [7.164, 1.856, 21.012], [5.351, 6.048, 20.575], [3.694, 8.163, 24.742], [1.975, 5.906, 20.591], [7.002, 3.347, 19.547], [0.224, 3.332, 19.41], [9.593, 2.717, 13.135], [5.369, 4.667, 19.011], [5.444, 7.013, 24.322], [3.332, 6.434, 13.676], [3.723, 4.536, 21.039], [3.805, 2.886, 17.185], [7.19, 0.465, 24.682], [3.696, 5.718, 24.694], [7.168, 7.966, 17.637], [4.62, 0.705, 14.875], [0.126, 1.844, 20.847], [3.694, 9.598, 23.206], [7.185, 4.679, 21.034], [1.959, 4.553, 19.064], [7.194, 5.718, 24.7], [3.715, 7.232, 20.924], [8.944, 8.484, 22.932], [0.016, 9.846, 21.001], [8.888, 0.802, 20.586], [5.443, 3.233, 22.928], [0.201, 5.719, 24.703], [1.94, 1.759, 24.314], [8.005, 5.475, 15.495], [5.646, 0.477, 20.667], [0.447, 8.147, 18.831], [4.496, 3.242, 14.416], [0.195, 9.6, 23.208], [0.188, 0.464, 24.683], [8.946, 7.016, 24.328], [3.687, 8.564, 19.326], [7.192, 4.352, 23.225], [10.445, 3.747, 17.359], [3.691, 2.907, 24.743], [0.198, 8.162, 24.741], [1.455, 6.511, 11.712], [2.184, 4.484, 15.655], [9.379, 5.185, 17.112], [0.07, 9.272, 17.121], [7.4, 8.783, 19.12], [7.483, 4.83, 17.844], [8.433, 4.094, 14.456], [8.774, 2.519, 19.26], [7.944, 2.88, 15.342], [2.292, 2.052, 19.589], [3.79, 3.902, 15.863], [0.346, 4.536, 21.139], [1.907, 9.631, 19.123], [4.72, 5.208, 16.255], [10.423, 1.189, 13.437], [4.904, 7.024, 18.649], [0.107, 1.245, 18.057], [10.299, 6.73, 17.372], [9.0, 7.987, 19.489], [10.209, 4.57, 14.926], [4.261, 7.789, 14.25], [2.101, 0.548, 16.303], [7.315, 9.822, 21.135], [0.332, 0.354, 16.71], [5.626, 9.409, 19.371], [9.924, 0.591, 15.222], [8.162, 10.276, 18.839], [3.537, 10.266, 15.929]]}, "structure_after_r2SCAN": {"cell_angstrom": [10.5, 10.5, 30.0], "elements": "Si O O Si O O O O O O O O O O Si O O O O Si O Si O Si O O O Si O O Si O Si Si O O O O O Si O O Si Si Si Si Si O O O O O O Si Si O O O Si Si Si Si O O O O O O Si Si O O O O O Hf O O Hf Hf O O O Hf Hf O Hf O Hf O O Hf O O O O O O O O O O Hf Hf O Hf O Hf Hf Hf O O Hf O O O O O O O O Hf O O O O O O Hf O O Hf O Hf Hf O Hf O Hf Hf Hf O O O O O Nb O V O V O O O V O O O Nb O O O O O V O O V O O O V", "tags": "0110000011001011011111110101001001100110111010111110011011000011000001101222211212122212221112222212212111211111211122111211212112221111222121221111111111111111111111111111", "positions_angstrom": [[5.218, 5.362, 8.017], [9.662, 6.246, 10.13], [8.468, 3.877, 9.381], [4.324, 3.213, 6.128], [1.137, 1.319, 5.943], [6.629, 0.207, 6.146], [0.399, 10.289, 8.098], [4.559, 6.758, 7.458], [0.611, 4.327, 9.563], [3.559, 0.112, 10.499], [2.836, 3.386, 5.486], [2.194, 7.564, 6.674], [0.936, 8.199, 9.887], [7.838, 1.337, 8.263], [1.076, 2.805, 9.275], [9.945, 7.968, 12.036], [4.456, 1.588, 6.256], [9.146, 9.347, 9.915], [5.878, 6.465, 11.799], [1.311, 3.681, 14.48], [5.492, 5.544, 9.538], [4.425, 9.772, 9.448], [5.002, 8.58, 12.849], [6.972, 2.768, 11.972], [0.028, 6.51, 5.525], [1.427, 2.093, 14.435], [10.154, 7.907, 7.679], [0.283, 7.139, 10.941], [5.563, 3.87, 5.252], [4.366, 4.037, 7.55], [2.657, 1.127, 11.372], [4.326, 9.26, 6.305], [7.028, 4.199, 5.953], [9.668, 4.954, 9.15], [9.246, -0.057, 12.438], [3.38, 8.829, 8.67], [7.637, 2.713, 6.162], [5.426, 8.765, 10.248], [6.274, 1.587, 12.843], [1.472, 2.885, 6.222], [3.653, 5.029, 11.302], [7.448, 8.619, 11.837], [5.968, 8.098, 11.612], [0.607, 7.782, 6.355], [2.555, 5.464, 12.385], [0.201, 0.11, 6.476], [8.937, 9.148, 11.552], [5.836, 3.691, 11.278], [1.388, 0.512, 12.156], [7.628, 3.898, 12.956], [3.317, 8.534, 14.974], [1.792, 2.91, 7.814], [9.182, 0.542, 6.165], [5.238, 5.159, 11.055], [8.565, 2.24, 9.437], [9.522, 5.233, 7.575], [7.837, 1.957, 10.862], [2.142, 2.288, 10.36], [10.381, 8.952, 8.911], [7.81, 1.194, 6.661], [5.103, 0.162, 6.698], [3.623, 8.076, 7.244], [10.176, 1.951, 9.38], [1.755, 4.242, 13.02], [5.194, 0.178, 8.305], [0.514, 9.245, 5.641], [6.644, 5.122, 7.248], [0.252, 3.848, 5.749], [9.777, 5.136, 5.988], [4.844, 1.61, 13.58], [3.669, 1.668, 12.504], [8.309, 4.967, 5.266], [0.78, 6.686, 20.601], [5.9, 8.051, 22.784], [5.901, 5.332, 22.6], [2.403, 6.587, 24.181], [2.402, 5.333, 22.6], [9.928, 4.723, 19.092], [9.356, 5.878, 20.566], [5.898, 1.331, 24.173], [7.441, 6.755, 20.3], [4.148, 0.038, 24.538], [4.137, 9.682, 20.842], [7.649, 9.169, 23.07], [0.65, 3.924, 23.087], [2.397, 2.806, 22.791], [6.587, 5.784, 17.166], [7.646, 2.479, 24.607], [9.397, 1.332, 24.176], [9.4, 2.81, 22.794], [4.497, 9.388, 17.21], [4.081, 3.02, 19.082], [5.678, 1.671, 19.334], [7.649, 7.733, 24.603], [2.393, 0.083, 22.586], [9.404, 5.338, 22.606], [9.396, 0.084, 22.587], [2.402, 8.054, 22.783], [2.604, 6.769, 18.78], [0.648, 2.478, 24.609], [5.898, 0.081, 22.586], [5.65, 7.108, 15.133], [4.15, 3.921, 23.08], [2.135, 0.069, 20.493], [7.598, 1.437, 20.884], [5.79, 5.637, 20.434], [4.151, 7.735, 24.602], [2.406, 5.494, 20.459], [7.425, 2.922, 19.434], [0.675, 2.922, 19.275], [9.712, 2.612, 13.156], [5.803, 4.249, 18.875], [5.901, 6.585, 24.182], [3.44, 6.202, 13.563], [4.169, 4.12, 20.902], [4.051, 2.568, 17.036], [7.646, 0.037, 24.542], [4.153, 5.29, 24.554], [7.607, 7.551, 17.52], [4.777, 0.444, 14.72], [0.573, 1.428, 20.725], [4.151, 9.17, 23.066], [7.63, 4.263, 20.903], [2.403, 4.152, 18.921], [7.651, 5.29, 24.56], [4.164, 6.822, 20.794], [9.401, 8.056, 22.792], [0.462, 9.417, 20.805], [9.336, 0.405, 20.454], [5.9, 2.806, 22.788], [0.658, 5.291, 24.563], [2.396, 1.331, 24.174], [8.189, 5.264, 15.51], [6.084, 0.055, 20.524], [0.882, 7.794, 18.787], [4.715, 3.04, 14.357], [0.652, 9.172, 23.068], [0.645, 0.037, 24.543], [9.403, 6.588, 24.188], [4.133, 8.14, 19.192], [7.65, 3.924, 23.085], [10.84, 3.373, 17.22], [4.148, 2.479, 24.603], [0.655, 7.734, 24.602], [1.492, 6.423, 11.687], [2.416, 4.293, 15.533], [9.795, 4.845, 17.036], [0.368, 8.949, 17.088], [7.845, 8.388, 18.996], [7.939, 4.438, 17.807], [8.598, 3.884, 14.44], [9.212, 2.14, 19.16], [8.148, 2.669, 15.344], [2.753, 1.652, 19.498], [4.015, 3.689, 15.8], [0.818, 4.106, 21.008], [2.366, 9.242, 18.974], [5.003, 4.94, 16.23], [10.501, 1.045, 13.44], [5.35, 6.623, 18.499], [0.538, 0.908, 18.029], [10.716, 6.387, 17.298], [9.422, 7.59, 19.393], [10.39, 4.379, 14.92], [4.447, 7.514, 14.128], [2.344, 0.209, 16.191], [7.767, 9.405, 20.989], [0.604, 0.019, 16.658], [6.068, 8.989, 19.235], [10.142, 0.321, 15.203], [8.577, 9.895, 18.696], [3.816, 9.976, 15.855]]}, "run_times": ["melt and quench of 2 cells with the learned potential PET-MAD, 64 runs (172 atoms): 3,737 to 7,446 s each on 4 vCPUs (AMD EPYC, Intel Xeon).", "r²SCAN relaxation, 128 runs (172 atoms): 113 to 1,363 s each on 16 vCPUs (AMD EPYC, Intel Xeon).", "HSE06 single point, 4 runs (172 atoms): 660 to 1,230 s each on 16 vCPUs (AMD EPYC, Intel Xeon)."]}